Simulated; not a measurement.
{"formula": "MgSnAsP", "space_group": "Cc", "property": "relaxed structure and formation energy", "method": {"name": "r²SCAN+rVV10", "program": "dft", "known_error": "On compounds with a large volume per atom in our tests, it missed measured formation enthalpies by 0.06 eV per atom and volumes by 1.7% on average. Its competing phases and elements may have used any of our builds. Put on one zero, their energies agreed within 0.13 meV per atom in nine of ten, but about one magnetic run in fifty ended in another state."}, "notes": ["A learned potential took the relaxation's first steps, and DFT finished it. No distortion of lower symmetry was looked for, except any that an order of spins or orbitals brings, so the crystal may be unstable against one.", "The values with spin–orbit coupling rest on a further run, with no atom moved. All the others leave it out.", "The hull is built from a list of measured and predicted phases of these elements, in the same method. Most of those were relaxed by a learned potential and then loosely by DFT, which in a few left the potential's cell as it was.", "Our list of phases has no other structure of this formula, so none was compared.", "The gap in r²SCAN+rVV10 is typically 20 to 30% too narrow, by our tests."], "values": {"formation_energy_eV_per_atom": -0.402, "energy_above_hull_meV_per_atom": 2, "cohesive_energy_eV_per_atom": 3.37, "band_gap_eV": 1.37, "gap_is_direct": true, "least_direct_gap_eV": 1.37, "density_g_per_cm3": 3.97, "volume_Å3_per_atom": 26.03, "magnetic_order": "none", "formation_energy_with_spin_orbit_eV_per_atom": -0.4, "band_gap_with_spin_orbit_eV": 1.34, "least_direct_gap_with_spin_orbit_eV": 1.34, "dimensions_of_bonding": 3, "is_polar": true, "nearest_neighbours_Å": {"Sn–P": 2.52, "Mg–P": 2.54, "Sn–As": 2.6}, "neighbours": {"Mg": "2 P at 2.54 Å and 2 As at 2.61 Å [MgP₂As₂ tetrahedron, angles 105 to 112°]", "Sn": "2 P at 2.52 Å and 2 As at 2.60 Å [SnP₂As₂ tetrahedron]", "As": "2 Sn at 2.60 Å and 2 Mg at 2.61 Å", "P": "2 Sn at 2.52 Å and 2 Mg at 2.54 Å"}, "lowest_mixture_of_other_formulas": [{"formula": "Sn4As3", "space_group": "R-3m", "share_of_atoms": 0.35, "formation_energy_eV_per_atom": -0.087, "structure_is_from": "the Materials Project"}, {"formula": "Mg3P2", "space_group": "Ia-3", "share_of_atoms": 0.275, "formation_energy_eV_per_atom": -0.811, "structure_is_from": "the Materials Project"}, {"formula": "MgSnAs2", "space_group": "I-42d", "share_of_atoms": 0.2, "formation_energy_eV_per_atom": -0.402, "structure_is_from": "the Materials Project"}, {"formula": "MgP4", "space_group": "P2_1/c", "share_of_atoms": 0.175, "formation_energy_eV_per_atom": -0.398, "structure_is_from": "the Materials Project"}], "energy_above_that_mixture_meV_per_atom": 2}, "structure": {"cell": {"a": 8.455, "b": 8.457, "c": 7.181, "beta": 125.78}, "sites": [["Mg", "4a", 0, 0.1332, 0], ["Sn", "4a", 0.0102, 0.3784, 0.5001], ["As", "4a", 0.131, 0.1234, 0.7495], ["P", "4a", 0.1301, 0.3782, 0.2507]], "relaxed_in": "r²SCAN+rVV10", "before_relaxation": {"source": "a calculated one from the Open Quantum Materials Database", "space_group": "Cc", "cell": {"a": 8.54, "b": 8.548, "c": 7.27, "beta": 125.6}, "sites": [["Mg", "4a", 0, 0.1321, 0], ["Sn", "4a", 0.0122, 0.3801, 0.4999], ["As", "4a", 0.1318, 0.124, 0.75], ["P", "4a", 0.1319, 0.376, 0.25]]}}, "notes_on_the_results": {"notes": ["Through its 2 As and 2 P, Mg shares corners with 4 Mg (Mg–P/As–Mg 108 to 109°) and 8 Sn. Through its 2 As and 2 P, Sn shares corners with 8 Mg and 4 Sn (Sn–P/As–Sn 108 to 110°).", "The formation energy is relative to hcp Mg, grey Sn, grey As and black P (measured enthalpies usually start from red P or else from white P, which lies higher).", "No moments survive from a start with parallel spins.", "The band gap is direct, at Γ."]}, "run_times": {"relaxation_and_ground_state": ["The learned potential PET-MAD, first guess at the structure, which DFT may not use (8 atoms): 20 s on 4 vCPUs (AMD EPYC).", "r²SCAN+rVV10 single point, 3 runs (8 atoms): from 7 s (32 k-points) to 21 s (200 k-points) on 4 vCPUs (AMD EPYC), summing to 45 s.", "r²SCAN+rVV10 relaxation (8 atoms, 48 k-points, 5 steps): 15 s on 4 vCPUs (AMD EPYC).", "r²SCAN+rVV10 single point with band energies (8 atoms, 48 k-points, bands at 106 k-points): 10 s on 16 vCPUs (AMD EPYC).", "r²SCAN+rVV10 single point with band energies (8 atoms, 48 k-points, bands at 20 k-points): 13 s on 4 vCPUs (AMD EPYC).", "r²SCAN+rVV10+SOC single point with band energies (8 atoms, 32 k-points, bands at 10 k-points): 10 s on 16 vCPUs (AMD EPYC).", "Together these used 12 vCPU-minutes."]}}